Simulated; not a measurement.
{"formula": "Ni2HfSb", "space_group": "P6_3/mmc", "property": "electron–phonon coupling and superconductivity", "method": {"name": "Harmonic phonons and their coupling to the electrons by linear response in r²SCAN, without spin–orbit coupling, and then the isotropic Eliashberg equations, with an assumed μ* of 0.13, the conventional value (arXiv:cond-mat/9604124), which we take at the phonons' root mean square energy", "program": "dft", "known_error": "In our tests on 39 superconductors it gave 0.3 to 5.5 times the measured transition temperature, and typically 1.3 times, on 20 its λ was typically 1.5 times the value inferred from experiment, and a few metals that hardly superconduct, or don't, got transitions of up to 12 K."}, "notes": ["The mesh of phonons stands for a supercell 13 Å wide. The electrons' smearing of 0.4 eV, with which the phonons were calculated, can hide a weak charge-density wave. For the sums over the Fermi surface, the phonons and their coupling were interpolated onto a much denser mesh.", "In our test, V and two compounds of Ni got three to five times their measured transitions, and other crystals that are rich in V, Cr or Ni may too.", "Our own script gets the gap at 0 K, which is Δ and not 2Δ, from the isotropic transition by Mitrović's fit, the coherence length from that gap, and the penetration depth from λ and the plasma energy, as means over directions for a crystal without defects."], "caution": "Some of these results are doubtful; see the notes after them.", "structure": {"cell": {"a": 4.178, "c": 8.232}, "sites": [["Ni", "4f", "1/3", "2/3", 0.5966], ["Hf", "2c", "1/3", "2/3", 0.25], ["Sb", "2a", 0, 0, 0]], "relaxed_in": "r²SCAN", "starting_structure": "a calculated one from the Materials Project"}, "values": {"electron_phonon_coupling_lambda": 0.48, "lambda_by_the_element_that_moves": {"Ni": 0.22, "Hf": 0.15, "Sb": 0.11}, "three_lowest_branches_share_of_lambda_percent": 31, "most_strongly_coupled_share_of_the_zone_that_gives_half_of_lambda_percent": 40, "superconducting_temperature_K": 0.84, "superconducting_temperature_at_other_mu_star_K": {"0.10": 1.5, "0.16": 0.4}, "superconducting_temperature_anisotropic_K": 1.1, "superconducting_temperature_by_mcmillans_formula_K": 0.94, "superconducting_temperature_by_allen_and_dynes_formula_K": 0.96, "superconducting_gap_meV": 0.13, "gap_spread_percent": 72, "london_penetration_depth_nm": 71, "coherence_length_nm": 350, "sommerfeld_coefficient_with_phonon_enhancement_mJ_per_K2_per_mol_of_formula_units": 9.8, "states_of_both_spins_at_fermi_level_per_eV_per_atom": 0.7, "plasma_energy_eV": 3.4, "root_mean_square_fermi_speed_1e6_m_per_s": 0.31, "coupling_weighted_logarithmic_mean_phonon_energy_meV": 14, "coupling_weighted_root_mean_square_phonon_energy_meV": 16, "lambda_times_mean_square_phonon_energy_meV2": 120, "phonon_energy_below_which_half_of_lambda_lies_meV": 13, "highest_phonon_energy_meV": 30}, "ground_state": {"method": "r²SCAN", "program": "dft", "energy_above_hull_meV_per_atom": 50, "magnetic_order": "none"}, "notes_on_the_results": {"notes": ["The density of states is averaged over much less than 0.1 eV, and a mean over that range differs from it.", "The anisotropic transition temperature is from equations that let the gap vary over the Fermi surface, and follow the density of states away from the Fermi level. At a quarter of that temperature, the middle 90% of the states at the Fermi level have gaps of 0.09 to 0.19 meV, a spread of 72% of their mean.", "With an eighth of the points on the mesh for the Fermi surface, λ comes out within 1%, and the transition within 0.1 K. The full mesh's density of states is within 3% of the converged one. The phonons' own mesh wasn't refined. At q = (0.5, 0, 0) and q = (0.5, 0, 0.5) in the reciprocal axes of the cell that is given, where a distortion would double the primitive cell, the phonons are merely interpolated, so an instability there could be missed.", "The remaining notes are on the crystal's structure and ground state.", "Learned potentials relaxed some other structures of this formula and put them higher, and DFT didn't calculate them, so one may still be lower."]}, "run_times": {"this_property": ["r²SCAN single point, 2 runs (8 atoms): 6 s (108 k-points) and 26 s (864 k-points) on 4 vCPUs (Intel Xeon).", "r²SCAN relaxation (8 atoms, 405 k-points, 4 steps): 10 s on 4 vCPUs (AMD EPYC 9R45).", "r²SCAN DFPT electron–phonon coupling with its ground state, Boltzmann resistivity and Eliashberg equations (8 atoms, 486 k-points, 18-point q-mesh, 9,216-point fine k- and q-mesh): 17 min on 60 vCPUs (Intel Xeon).", "Together these used 17 vCPU-hours."]}}